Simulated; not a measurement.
{"formula": "MnBO3", "space_group": "P2_1/m", "property": "refractive index and optical absorption", "method": {"name": "r²SCAN+U by independent particles, moved to HSE06's gap, without excitons, local fields, phonons or spin–orbit coupling", "program": "dft", "known_error": "We have no test on magnets, and in our tests on 54 other crystals with direct gaps over 1.2 eV, it missed the refractive index measured below the gap by 3% on average."}, "notes": ["The onsets share the error of HSE06's gap. In our tests on 44 magnetic insulators of 3d metals, HSE06 missed the measured gap, mostly an edge of absorption, by 0.7 eV on average, and was usually too wide.", "The remaining notes are on the crystal's structure and ground state.", "In our tests on oxides, the gap in r²SCAN with a U missed measured ones by 0.5 eV on average, and was about as often too wide as too narrow.", "r²SCAN+U can choose the wrong magnetic order, or give one to a crystal that really has none.", "With a U, an order of the d orbitals can distort a crystal far more than it really does."], "caution": "Some of these results are doubtful; see the notes after them.", "structure": {"cell": {"a": 3.174, "b": 7.182, "c": 4.346, "beta": 106.65}, "sites": [["Mn", "2a", 0, 0, 0], ["B", "2e", 0.2435, 0.25, 0.5592], ["O", "2e", 0.0955, 0.25, 0.2301], ["O", "4f", 0.3267, 0.0852, 0.7261]], "relaxed_in": "r²SCAN+U (U = 1.7 eV on Mn)", "starting_structure": "a calculated one from the Alexandria database"}, "values": {"refractive_index_at_long_wavelengths": 2.03, "electronic_permittivity": 4.13, "refractive_index_at_589_nm": 2.12, "refractive_index_at_589_nm_by_polarisation": {"at 34° from a": 1.92, "along b": 2.19, "at 17° from c": 2.24}, "birefringence_at_long_wavelengths": 0.281, "birefringence_at_589_nm": 0.326, "abbe_number": 13, "onset_of_direct_absorption_at_1_per_μm_eV": 3.07, "onset_above_band_gap_eV": 0.21, "onset_of_direct_absorption_at_10_per_μm_eV": 3.45, "direct_absorption_at_589_nm_per_μm": 0, "efficiency_of_an_ideal_solar_cell_0.5_μm_thick_by_direct_absorption_percent": 3.9}, "ground_state": {"method": "r²SCAN+U", "program": "dft", "energy_above_hull_meV_per_atom": 59, "magnetic_order": "antiferromagnetic"}, "notes_on_the_results": {"notes": ["Every transition is moved up by 1.49 eV, which makes the least direct gap 2.97 eV, as in HSE06. The band gap in HSE06 is 2.86 eV, and without phonons nothing is absorbed between the two.", "The transition across r²SCAN+U's least direct gap is weak: its Kane energy 2|p|²/m is 0.02 eV, as a mean over polarisations. No transition at that point up to 3.0 eV higher has a mean Kane energy of 1 eV.", "Some polarisation reaches 1 per μm at 3.00 eV, and at 3.15 eV all of them do, a spread of 0.16 eV. The first polarisation lies at 29° from a and the last at 13° from c, 89° apart.", "Up to 10 eV, the mean ε₂, smoothed by 0.1 eV, has peaks of 2.4 at 4.0 eV, 3.9 at 5.6 eV, 3.6 at 6.1 eV and 2.8 at 9.0 eV.", "Sunlight (AM1.5G) offers 2.7 mA/cm² above the band gap of 2.86 eV, of which a film 500 nm thick on a mirror, with no reflection at its front, absorbs 1.7 by direct transitions. With only the radiative loss of a perfect absorber with that gap, a film's efficiency would be 3.9%. That is as uncertain as the absorption near the edge.", "The shift exceeds the gap that it corrects, so the strength of the absorption near the edge is uncertain. Where that absorption is strong, the index is uncertain too, even at long wavelengths. In a magnet one shift for all transitions is crude, and those within an ion's own shell, which colour many such crystals, are missing.", "The remaining notes are on the crystal's structure and ground state.", "The crystal's relaxation began in space group Cmcm with 10 atoms in the primitive cell, and didn't keep that symmetry.", "The crystal lies 59 meV per atom above another structure of this formula, one from the Materials Project in space group C2/c.", "Against the structure on which the magnetic orders were first compared, the lowest one's relaxation strains the crystal by up to 4.8% and shifts atoms by up to 0.12 Å."]}, "run_times": {"this_property": ["HSE06 single point with band energies (20 atoms, 40 k-points, bands at 9 k-points, spin-polarised): 45 s on 16 vCPUs (AMD EPYC).", "r²SCAN+U single point with independent-particle optics (20 atoms, 210 k-points, 105-point k-mesh for the optics, 140 bands, k·p interpolation between the k-points, spin-polarised): 48 s on 16 vCPUs (Intel Xeon).", "r²SCAN+U single point with independent-particle optics (20 atoms, 210 k-points, 1 k-point for the optics, 45 empty bands, spin-polarised): 34 s on 16 vCPUs (AMD EPYC).", "Together these used 34 vCPU-minutes."]}}